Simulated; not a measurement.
{"formula": "ZrCo2", "space_group": "Fd-3m", "property": "relaxed structure and ground state", "method": {"name": "BLYP", "program": "dft", "in_general": "The crystal is relaxed with density functional theory in a plane-wave PAW code, using BLYP, a GGA functional, with spin. DFT starts from a learned potential's guess (PET-MAD or PET-OMat) where that lies near the starting structure, and from the starting structure too where the guess goes far. A few collinear magnetic orders are tried wherever a moment survives, and the relaxation keeps the starting symmetry unless such an order lowers it. All this is at 0 K, for perfectly ordered crystals, without zero-point energy, spin–orbit coupling, a Hubbard U or long-range dispersion forces."}, "values": {"volume_Å3_per_atom": 14.19, "density_g_per_cm3": 8.16, "formation_energy_eV_per_atom": -0.325, "band_gap_eV": 0.0, "magnetic_order": "ferromagnetic", "net_spin_moment_μB_per_formula_unit": 0.3, "largest_atomic_spin_moment_μB": 0.18}, "structure": {"origin_choice": 2, "cell": {"a": 6.983}, "sites": [["Zr", "8a", 0.125, 0.125, 0.125], ["Co", "16d", 0.5, 0.5, 0.5]], "relaxed_in": "BLYP", "starting_structure": "a measured one from the Crystallography Open Database", "before_relaxation": {"space_group": "Fd-3m", "origin_choice": 2, "cell": {"a": 6.933}, "sites": [["Zr", "8a", 0.125, 0.125, 0.125], ["Co", "16d", 0.5, 0.5, 0.5]]}}, "measured": ["Measured at an unlisted temperature: a = 6.933 Å (Journal of Alloys and Compounds 356, 69, 2003; COD 1532069). The relaxed volume is 2.2% larger."], "notes_on_the_results": {"notes": ["Relaxed ZrCo₂: space group Fd-3m, 6 atoms in the primitive cell, 14.19 Å³ per atom, 8.16 g/cm³", "Neighbours: Zr has 12 Co at 2.90 Å and 4 Zr at 3.02 Å. Co has 6 Co at 2.47 Å and 6 Zr at 2.90 Å [icosahedron].", "Formation energy: −0.325 eV per atom, from hcp Zr (space group P6_3/mmc) and ferromagnetic hcp Co (space group P6_3/mmc).", "Magnetism: undecided, since the lowest states are too close to rank with confidence. The results here are for one of them, which is ferromagnetic, with a net moment of 0.30 μB per formula unit (μ₀M = 0.081 T). The moments within atomic spheres, whose radii are about 0.4 of each atom's shortest bond and so grow with it, are Zr −0.04, Co 0.18 μB. DFT often gives a metal weak moments that the real one lacks, so these may not be real.", "This is the lowest state found from seven collinear starts. On the structure relaxed from parallel spins, rougher runs with fewer k-points give the states these energies in meV per Co: parallel, −0.8; no moments, 0. With the full k-points, and relaxed only where that promised a gain, the best other state lies 0.3 meV per Co higher.", "Band gap (BLYP): none, so it is a metal. The density of states at the Fermi level, averaged over about 0.1 eV, is 1.34 per eV per atom. Its spin polarisation is 7%, in favour of the majority spin."]}, "run_times": {"this_calculation": ["BLYP single point, 13 runs: from 3 s (6 atoms, 7×7×7 k-mesh, light settings) to 69 s (12 atoms, 256 k-points, spin-polarised, light settings) on 4 vCPUs, summing to 2.9 min.", "BLYP relaxation (6 atoms, 8×8×8 k-mesh, 5 steps): 5 s on 4 vCPUs (AMD EPYC).", "BLYP single point with band energies (6 atoms, 1,024 k-points, bands at 96 k-points, spin-polarised): 10 s on 4 vCPUs (AMD EPYC).", "Together these used 12 vCPU-minutes."]}}